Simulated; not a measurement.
{"fragment": "CH3C(C)CH3", "formula": "C4H6", "face": "Ru(0001)", "about": "Part of a network of reactions for the thermal atomic layer deposition of Ru on itself. The slab was cut from the crystal at rev-vdW-DF2's lattice (a = 2.711, c = 4.276 Å), and is 6.4 Å thick, with its lowest 50% of atoms held. In rev-vdW-DF2's tests of this slab with Cl, CO and an adatom, a finer k-mesh than the energies' moved an energy of adsorption by up to 0.01 eV (0.5%), a wider cell (where the site was the same) by 0.01 eV (0.6%), and more held layers by 0.07 eV (3.3%), where the percentages are of those energies' mean size.", "method": "Plane-wave PAW DFT. rev-vdW-DF2 made the structures and vibrations, from starts that learned potentials proposed, and r²SCAN+rVV10, optB88-vdW and RPBE are single points on those structures. optB88-vdW is close kin to rev-vdW-DF2, so their agreement shows little, and RPBE has no dispersion, so it binds large fragments too weakly. A star marks what is adsorbed. Each fragment is alone in its cell on a clean face, where a film that grows is crowded and rough. Energies are electronic, with no zero-point energy unless they say so. The slab is Ru64, with its lowest 32 atoms held, in a cell of 1.02 nm² by 22.5 Å, with a dipole correction. Its k-mesh is 2×2 shifted for structures and 3×3 shifted for energies, which are extrapolated from a Gaussian smearing of 0.2 eV. Each energy had a search for lower electronic states. rev-vdW-DF2's also tested for a magnet, and the other methods have spin only where it found one. Free molecules and solids were relaxed in rev-vdW-DF2 too, in cells and meshes of their own, and each method has one cutoff for them and the slab. Atoms count as bonded within 1.22 times the sum of their covalent radii plus 0.1 Å, and hollows of different stacking aren't told apart. Wavenumbers are with the slab held still, so by the reduced mass the stretch of a bond to one of its atoms is too low, by up to about half where that atom is much the lighter.", "search": "The learned potential PET-MAD relaxed 56 starts, which were made by docking it at random sites. It then tried 32 changes to the lowest. Another learned potential relaxed 96 more starts. DFT relaxed 2 of the proposed structures.", "known_errors": ["Against 9 binding energies of H, O and small molecules on Ru, Rh and Ir, derived from measurements, the mean absolute error was 0.33 eV (29% of the mean size) in rev-vdW-DF2, 0.49 (43%) in r²SCAN+rVV10, 0.33 (29%) in optB88-vdW and 0.29 (25%) in RPBE. In rev-vdW-DF2, all of them were too strong. RPBE's error is mostly that of NH₃ and two alkanes, which it binds too weakly or not at all. In rev-vdW-DF2, 7 differences between them of over 0.2 eV (0.61 on average) were 25% off, and 100% had the right sign. So rev-vdW-DF2 missed our pass mark (0.2 eV and 25%, with differences under 50% off and 85% right in sign). Trends between faces are barely tested. No measured case had a halogen, a precursor or a large ligand, or was on Mo or a compound.", "A random 75 early fragments were searched again, about three times as hard and from another seed. In rev-vdW-DF2 that found a state over 0.1 eV lower (3% of a mean formation energy) in 6 of them, by at most 0.8 eV. The larger ones among them had had about 50 to 65 starts on PET-MAD, where later ones have 112."], "formation_energy_eV": {"reaction": "4 CH4(g) → CH3C(C)CH3* + 5 H2(g)", "rev-vdW-DF2": 2.18, "r²SCAN+rVV10": 2.41, "optB88-vdW": 2.22, "RPBE": 3.62, "range": "1.44 eV, 55% of their mean size (0.23 eV without RPBE)", "signs": "agree"}, "in_rev-vdW-DF2": {"bonded": "C to 3 Ru; C to 1 Ru", "bonds_to_the_slab_Å": {"C1–Ru(s)": [2.02, 2.02, 2.08], "C2–Ru(s)": [2.31]}, "own_bonds_Å": {"C1–C2": 1.42, "C2–C3": 1.51, "C2–C7": 1.51}, "bader_charge_e": -0.49, "bader_charges_e": {"C1": -0.51, "C2": -0.06, "C3": 0.03, "C7": 0.02}, "work_function_eV": {"clean": 5.3, "with_it": 4.75}, "d_band_centre_of_the_bonded_atoms_when_clean_eV": -1.46, "largest_move_of_a_slab_atom_Å": 0.11, "wavenumbers_cm-1": "81 106 131 215 226 240 280 365 415 525 563 813 912 950 1012 1027 1150 1315 1334 1354 1385 1406 1408 1434 2866 2877 2924 2933 2989 2990", "poses_and_their_eV_above_it_on_the_structures_mesh": [["C to 3 Ru; C to 1 Ru", 0.0], ["C to 3 Ru; C to 1 Ru", 0.25]], "structure_Å": "C1 0.00 0.00 1.29; C2 -0.02 1.03 2.26; C3 1.23 1.38 3.04; H4 1.25 2.45 3.28; H5 1.26 0.82 3.99; H6 2.15 1.13 2.48; C7 -1.29 1.37 3.00; H8 -1.32 2.44 3.25; H9 -2.19 1.11 2.42; H10 -1.34 0.80 3.95; Ru(s) -1.42 -0.78 0.08; Ru(s) 1.42 -0.77 0.08; Ru(s) 0.00 1.67 0.04"}, "run_times": ["a search for a fragment's poses with the learned potential PET-MAD (74 atoms): 150 s on 16 vCPUs (AMD EPYC).", "relaxations with a learned potential, and not DFT (74 atoms): 14 s on one shared H100.", "rev-vdW-DF2 relaxation of a slab, 3 runs (64 to 74 atoms): 29 to 102 s each on 16 vCPUs (AMD EPYC).", "rev-vdW-DF2 single point on a slab, with a search for lower electronic states, 3 runs (64 to 74 atoms): 16 to 310 s each on 16 vCPUs (AMD EPYC).", "r²SCAN+rVV10 single point on a slab, with a search for lower electronic states, 2 runs (64 to 74 atoms): 113 to 130 s each on 16 vCPUs (AMD EPYC).", "optB88-vdW single point on a slab, with a search for lower electronic states, 2 runs (64 to 74 atoms): 32 to 47 s each on 16 vCPUs (AMD EPYC).", "RPBE single point on a slab, with a search for lower electronic states, 2 runs (64 to 74 atoms): 24 to 30 s each on 16 vCPUs (AMD EPYC).", "rev-vdW-DF2 force constants of an adsorbate by finite differences in the DFT code, 2 runs (74 atoms): 305 to 324 s each on 16 vCPUs (AMD EPYC)."]}